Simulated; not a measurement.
{"formula": "BaEr2CuO5", "space_group": "Pnma", "property": "a calculation that gave no result", "of": "the electronic and static permittivities, Born charges and optical vibrations at Γ", "method": {"name": "the dielectric response, starting from the crystal as relaxed in r²SCAN+D3", "program": "our DFT code", "in_general": "Perturbation theory gives the electronic permittivity and, except in most magnets, the Born charges. Where it can't take the ground state's functional, another stands in. Harmonic vibrations give the ions' part. Against measurements, r²SCAN's electronic permittivity was typically 5% off (HSE06's 2%), at worst 31% high or 66% low, and the top frequency 3%. Across 120 crystals, r²SCAN's static permittivity was typically 4% off below 20, and 21% above. Our DFT code gives the electrons' response and force constants. A repeat uses VASP. Our own scripts take slopes where runs give only forces or Berry phases, impose symmetry and sum rules, find the modes, and apply Gonze and Lee's formulas.", "caveats": ["Our PAW files hold the 4f electrons of Er in the core, as those of a trivalent ion, so its 4f moments and levels are left out unless a method treats that shell by name."]}, "notes": ["Its times may leave out other runs that it had begun."], "structure": {"cell": {"a": 12.022, "b": 5.599, "c": 7.041}, "sites": [["Ba", "4c", 0.0953, 0.25, 0.0703], ["Er", "4c", 0.2119, 0.25, 0.6164], ["Er", "4c", 0.4257, 0.25, 0.898], ["Cu", "4c", 0.3393, 0.25, 0.2849], ["O", "4c", 0.3988, 0.25, 0.5835], ["O", "8d", 0.0672, -0.0055, 0.6643], ["O", "8d", 0.2274, 0.0035, 0.3577]], "relaxed_in": "r²SCAN+D3", "starting_structure": "a measured one from the Crystallography Open Database"}, "notes_on_the_results": {"notes": ["It was stopped before it finished."]}, "run_times": {"this_calculation": ["Our DFT code, r²SCAN+D3 finite-difference Γ-point phonons with their ground state, unfinished (72 atoms, 16 k-points, spin-polarised): 5.4 h on 16 vCPUs (Intel Xeon)."]}}